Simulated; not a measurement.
{"formula": "Ti4InAsN2", "space_group": "P-6m2", "property": "optical response and colour of a metal", "method": {"name": "r²SCAN", "program": "dft", "known_error": "In our tests on 21 metals, its reflectance near 633 nm missed the measured one by 4 percentage points in the median, but by 19 to 28 in copper, TiN and AuAl₂, and in an earlier test by 38 in VN."}, "notes": ["The spectrum is that of independent particles, without local fields or spin–orbit coupling. The free electrons' damping isn't calculated, but taken as 0.1 eV. The transitions between bands are smeared by 0.1 eV, and their lifetimes, which would smooth peaks and dips, are left out.", "A reflectance is a flat surface's at normal incidence, and the colour is that of its mirror reflection in daylight. They and ε are means over polarisations. The film is free-standing and has that mean ε, and the sunlight is AM1.5G. The sphere is far smaller than the wavelength, and a value for a range is a mean over photon energy. The dip is the lowest clear local minimum from 390 to 750 nm, and its place is only rough.", "The lowest plasmon is taken as the first energy at which ε₁ rises through zero with an ε₂ under 2, or under 5 if that zero is sharp. The strongest peak of energy loss can lie far higher. Over 8 eV ε₁ often grazes zero, so the plasmon can be many eV wide, and another zero could have counted. Its energy hasn't been tested against measurement."], "values": {"unscreened_plasma_energy_of_free_electrons_eV": 2.8, "least_unscreened_plasma_energy_over_polarisations_eV": 2.68, "polarisation_of_plasmon_and_onset": "none, as they are those of the mean ε", "lowest_plasmon_eV": 16.16, "interband_onset_eV": null, "reflectance_percent": {"450 nm": 52, "550 nm": 51, "633 nm": 54, "650 nm": 54}, "permittivity_at_633_nm": {"ε1": 1.1, "ε2": 21}, "dip_in_reflectance": {"wavelength_nm": 480, "reflectance_percent": 48}, "interband_ε2": {"0.5 eV": 71, "0.75 eV": 43, "1 eV": 34, "1.25 eV": 28, "1.5 eV": 24, "2 eV": 20, "3 eV": 14, "5 eV": 9.2}, "colour_CIELAB": {"L*": 77, "a*": 3, "b*": 0, "C*": 3}, "sunlight_absorbed_by_an_opaque_piece_percent": 44, "daylight_through_a_10_nm_film_percent": 24, "width_of_hyperbolic_range_eV": 0.0, "absorption_of_a_small_sphere_in_water_um2_per_um3": {"400 to 700 nm": 14, "700 to 1350 nm": 5.1}, "mean_interband_ε2_from_800_to_2500_nm": 37}, "structure": {"cell": {"a": 3.139, "c": 12.766}, "sites": [["Ti", "2g", 0, 0, 0.3562], ["Ti", "2h", "1/3", "2/3", 0.1862], ["In", "1a", 0, 0, 0], ["As", "1d", "1/3", "2/3", 0.5], ["N", "2i", "2/3", "1/3", 0.2683]], "relaxed_in": "r²SCAN", "starting_structure": "a calculated one from the Open Quantum Materials Database"}, "ground_state": {"method": "r²SCAN", "program": "dft", "energy_above_hull_meV_per_atom": 48, "magnetic_order": "none"}, "notes_on_the_results": {"notes": ["The free electrons' plasma energy is 2.80 eV (2.8 across c and 2.7 along c). The mean ε₁ first rises through zero at 0.86 eV, but with an ε₂ of 39 that is too damped to count as a plasmon. The lowest zero that is sharp, or has little loss, is the plasmon at 16.16 eV.", "Up to 8 eV, the mean ε₂ of the transitions between bands has a local peak of 7.6 at 7.4 eV. It is already over 1 at 0.3 eV, the lowest energy that is looked at, so no onset is given. A clear window, in which it stays under 1 just above the plasmon, is looked for only where the plasmon lies under 5 eV.", "At 633 nm, depending on the polarisation, it reflects 55% across c and 52% along c, a contrast of 3 points.", "The absorption of a small sphere of it in water has no strong, clear peak between 0.5 and 5 eV, but rises to 56 μm² per μm³ by 5 eV. The sphere's plasmon needs ε₁ near −3.5 and a small ε₂.", "From 0.50 eV to 1.27 eV, ε₁ is negative for one polarisation and positive for another, and that is the widest of several such stretches. But to count as hyperbolic it has to be larger in size than ε₂ in both, and no such range is 0.05 eV wide. Within that stretch it comes nearest at 0.68 eV, where ε is −15 + 59i across c and 10 + 37i along c."]}, "run_times": {"this_property": ["r²SCAN single point with independent-particle optics (8 atoms, 784 k-points, 100 bands, k·p interpolation between the k-points): 76 s on 4 vCPUs (AMD EPYC)."]}}